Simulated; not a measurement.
{"material": "amorphous SiO₂/largely crystalline HfO₂ with an oxide layer of 75% Lu and 25% Ca", "family": "dipole layers between amorphous silica and largely crystalline hafnia", "design": {"dopant": "Ca", "codopant": "Lu", "share": 75}, "added_cations_1e14_per_cm2": {"Ca": 1.81, "Lu": 5.44}, "method": "Learned potentials made this structure. NEP89 quenched the two films, and PET-MAD relaxed them, and then, with every mass set to 25 u, melted the middle of the stack at 5000 K, held it at 3200 K for 4.5 ps, cooled it to 1400 K in 9 ps and then to 100 K, and relaxed it. r²SCAN at 500 eV (PAW, Γ point, dipole correction) then relaxed it for up to 12 steps, towards 0.12 eV/Å. Atoms tagged 0 stayed where the potentials put them, and those tagged 2 moved as one body. The undoped stacks' and crystalline oxides' values were calculated beforehand in the DFT code, with the same PAW files. A threshold shift is the vacuum step of a blank, which is the same stack with a layer of HfO₂, less this stack's.", "check_against_measurements": "This method missed its check: for six elements, differences between mean shifts were 0.32 V off, where 0.25 was allowed and predicting no change gives 0.44. That supports a large change's direction, and not its size. The other quantities are unchecked. No measured shift was compared for Ca. No measured shift was compared for Lu.", "limits": "There is no silicon channel, gate metal or fixed charge, and the layer was put at the interface by hand. The potentials have no explicit long-range electrostatics. PET-MAD's energies favour large dipoles more than r²SCAN's do, so it probably exaggerates differences between layers. The slab's free faces can set its gap. The melt's height is fixed by an assumed volume for each oxide, which the added thickness mostly repeats.", "note": "This is one small glass. Its step scatters from glass to glass by 0.6 to 1.2 V, depending on the layer, so only the mean of many is a prediction. A state's shares are as the DFT code divides it among the atoms, and another division would give other shares.", "zero_of_the_shifts": "The blank only adds HfO₂ to HfO₂, which should shift nothing, yet its vacuum step lies 0.26 ± 0.05 V from that of the stack with no layer, for an unknown cause. So the zero of these shifts is unsure by about that much, and those from the blank were mostly more negative than the measured ones.", "threshold_shift_of_all_cells_V": {"mean": -0.442, "standard_error": 0.078, "cells": 128, "mean_from_the_stack_with_no_layer": -0.178}, "r2SCAN": {"vacuum_step_hafnia_less_silica_eV": 0.028, "slab_gap_eV": 4.087, "highest_filled_state_shares": {"O": 0.96, "Si": 0.0, "Hf": 0.04, "Lu": 0.0, "Ca": 0.0}, "lowest_empty_state_shares": {"O": 0.66, "Si": 0.21, "Hf": 0.05, "Lu": 0.05, "Ca": 0.03}, "threshold_shift_V": -1.553, "largest_force_left_eV_per_angstrom": 1.304, "dopants": {"Ca": {"effective_coordination_number": 4.94, "oxygen_bond_angstrom": 2.303, "share_of_its_oxygens_on_Si": 0.36, "share_of_its_oxygens_on_Hf": 0.73}, "Lu": {"effective_coordination_number": 5.51, "oxygen_bond_angstrom": 2.231, "share_of_its_oxygens_on_Si": 0.5, "share_of_its_oxygens_on_Hf": 0.64}}, "Si_O_Si_bridges": 40, "oxygens_on_one_Si": 16, "O_O_bonds": 0}, "structure_from_the_learned_potentials": {"cell_angstrom": [10.5, 10.5, 29.0], "elements": "O Si Si O O O Si O O O O Si O Si Si O Si Si O O O Si Si O O O O O O O O O Si O O O Si Si O O O Si O O O O Si O Si O Si O O O O Si O O Si Si O O Si Si O O Si O Si O O O Hf O O Hf O O Hf O O O Hf Hf Hf O O Hf O O Hf O O Hf O O O Hf O O O O O O Hf Hf O O O O O O O O O O O Hf Hf O O O O O O Hf Hf O O Hf O O Hf Hf Hf O O O O Hf O Hf Hf Hf O Lu O O Lu O O O O Lu Ca O O Ca O Lu O Lu Lu", "tags": "1101111001111010111110111011011110010100000000110000011001111100100100001221221122211221221112221111111221112112122212211121221222112222211112211111111111111111111", "positions_angstrom": [[1.683, 3.059, 9.968], [1.836, 8.098, 9.5], [0.545, 3.571, 8.954], [2.893, 0.191, 12.255], [9.938, 4.158, 10.089], [8.431, 2.474, 11.598], [4.08, 7.512, 13.945], [4.433, 6.752, 5.367], [5.133, 9.379, 5.863], [8.603, 9.03, 10.437], [4.878, 5.513, 9.635], [8.576, 4.031, 10.941], [7.794, 6.735, 14.153], [8.955, 9.348, 7.004], [9.368, 7.199, 13.909], [5.259, 4.156, 5.423], [9.495, 7.738, 10.77], [3.036, 1.501, 13.236], [4.256, 8.502, 12.645], [5.327, 2.018, 10.259], [2.633, 7.502, 14.733], [8.358, 6.497, 8.258], [3.795, 9.578, 11.509], [4.143, 5.991, 13.372], [3.012, 2.815, 12.253], [4.256, 7.725, 7.805], [8.832, 6.579, 9.815], [8.425, 4.919, 12.262], [6.817, 6.023, 8.181], [1.505, 4.901, 12.133], [2.014, 1.599, 14.458], [9.491, 7.496, 12.331], [5.735, 0.632, 9.588], [9.848, 2.943, 7.98], [9.446, 10.3, 8.218], [10.157, 5.801, 14.315], [4.066, 5.213, 5.801], [1.66, 3.42, 11.591], [5.896, 3.523, 7.834], [5.955, 1.586, 5.908], [10.474, 4.151, 5.691], [6.244, 3.152, 6.288], [1.408, 8.662, 8.041], [2.59, 8.597, 5.8], [10.284, 9.016, 6.078], [8.441, 7.936, 7.578], [4.056, 3.69, 16.975], [9.966, 0.782, 10.482], [6.064, 0.06, 6.522], [7.864, 3.404, 6.101], [1.165, 8.214, 6.508], [2.559, 4.74, 5.354], [1.379, 4.453, 7.857], [7.377, 0.612, 9.729], [5.165, 10.055, 10.733], [1.242, 4.994, 6.305], [0.971, 6.608, 6.337], [2.503, 6.617, 9.368], [9.778, 1.486, 11.926], [8.838, 10.439, 9.699], [0.466, 2.495, 12.209], [7.144, 4.251, 10.12], [9.262, 3.897, 6.766], [3.867, 6.323, 8.594], [2.883, 8.999, 10.306], [5.434, 0.229, 8.022], [4.122, 8.143, 6.207], [0.518, 7.951, 10.367], [6.134, 4.733, 8.895], [9.126, 5.378, 7.407], [7.634, 10.082, 6.365], [3.843, 5.244, 7.4], [8.655, 0.596, 14.873], [5.564, 7.702, 21.83], [5.563, 10.425, 21.636], [7.779, 3.535, 17.613], [9.063, 7.701, 21.828], [7.315, 5.216, 23.591], [8.539, 4.374, 14.33], [7.041, 4.622, 19.029], [9.066, 10.425, 21.637], [0.313, 2.775, 23.641], [9.064, 3.923, 23.218], [9.048, 7.754, 19.323], [5.676, 2.183, 15.225], [3.813, 5.216, 23.591], [9.062, 2.451, 21.828], [9.768, 0.526, 18.798], [3.813, 8.024, 23.643], [7.313, 2.774, 23.646], [6.963, 0.287, 17.556], [0.494, 1.628, 19.879], [1.614, 7.169, 17.35], [9.065, 9.172, 23.22], [0.314, 8.024, 23.642], [0.314, 10.466, 23.593], [9.756, 3.752, 17.394], [2.241, 2.945, 19.68], [4.17, 6.822, 19.998], [0.139, 9.196, 18.725], [7.199, 7.201, 20.028], [8.141, 9.585, 18.835], [9.841, 8.427, 14.847], [0.312, 5.216, 23.591], [2.064, 3.922, 23.217], [5.551, 8.467, 19.622], [4.0, 3.748, 19.986], [2.545, 9.827, 16.764], [7.313, 10.465, 23.593], [7.519, 1.847, 16.201], [7.588, 4.83, 16.012], [9.065, 5.176, 21.633], [5.552, 3.056, 17.311], [2.064, 10.424, 21.636], [5.564, 5.176, 21.635], [5.564, 2.451, 21.83], [5.613, 10.419, 18.946], [5.564, 3.922, 23.218], [7.313, 6.587, 22.117], [1.407, 4.575, 15.954], [4.076, 3.53, 15.366], [0.128, 6.752, 19.967], [2.064, 2.45, 21.828], [5.151, 0.595, 16.474], [3.814, 2.775, 23.644], [3.813, 1.336, 22.119], [5.18, 5.128, 19.435], [7.314, 8.024, 23.645], [2.063, 5.176, 21.634], [2.064, 9.172, 23.219], [1.396, 4.522, 18.89], [8.066, 1.672, 18.665], [0.313, 6.586, 22.117], [5.564, 9.172, 23.22], [0.312, 1.336, 22.118], [2.063, 7.702, 21.826], [3.814, 10.466, 23.594], [9.51, 2.666, 14.711], [3.72, 8.937, 18.746], [0.442, 5.45, 17.536], [10.202, 0.64, 16.784], [7.313, 1.336, 22.119], [3.813, 6.587, 22.117], [3.773, 0.376, 18.032], [2.896, 2.576, 17.564], [3.711, 7.71, 16.864], [4.626, 1.48, 13.608], [9.149, 6.908, 17.522], [0.65, 8.941, 16.544], [5.169, 7.749, 15.141], [5.815, 7.685, 17.789], [4.1, 5.212, 17.571], [7.728, 9.615, 16.078], [2.041, 5.449, 14.083], [1.912, 8.017, 19.587], [6.603, 3.568, 13.673], [9.541, 0.422, 13.081], [6.173, 5.62, 12.591], [7.01, 0.912, 13.9], [0.853, 2.494, 15.965], [3.359, 1.201, 19.811], [7.25, 7.427, 16.174], [6.259, 1.956, 12.191]]}, "structure_after_r2SCAN": {"cell_angstrom": [10.5, 10.5, 29.0], "elements": "O Si Si O O O Si O O O O Si O Si Si O Si Si O O O Si Si O O O O O O O O O Si O O O Si Si O O O Si O O O O Si O Si O Si O O O O Si O O Si Si O O Si Si O O Si O Si O O O Hf O O Hf O O Hf O O O Hf Hf Hf O O Hf O O Hf O O Hf O O O Hf O O O O O O Hf Hf O O O O O O O O O O O Hf Hf O O O O O O Hf Hf O O Hf O O Hf Hf Hf O O O O Hf O Hf Hf Hf O Lu O O Lu O O O O Lu Ca O O Ca O Lu O Lu Lu", "tags": "1101111001111010111110111011011110010100000000110000011001111100100100001221221122211221221112221111111221112112122212211121221222112222211112211111111111111111111", "positions_angstrom": [[1.683, 3.057, 9.953], [1.831, 8.104, 9.49], [0.545, 3.571, 8.954], [2.785, 0.452, 11.978], [9.957, 4.216, 10.05], [8.436, 2.523, 11.516], [4.046, 7.541, 13.732], [4.433, 6.752, 5.367], [5.133, 9.379, 5.863], [8.597, 9.05, 10.446], [4.882, 5.519, 9.625], [8.621, 4.082, 10.941], [7.528, 7.141, 13.868], [8.955, 9.348, 7.004], [9.154, 7.414, 13.886], [5.259, 4.156, 5.423], [9.502, 7.757, 10.773], [2.965, 1.641, 13.084], [4.04, 8.73, 12.62], [5.296, 2.105, 10.122], [2.637, 7.172, 14.503], [8.358, 6.497, 8.258], [3.705, 9.744, 11.409], [4.376, 6.125, 13.002], [2.919, 3.113, 12.309], [4.256, 7.725, 7.805], [8.8, 6.604, 9.825], [8.574, 4.956, 12.274], [6.817, 6.023, 8.181], [1.368, 5.031, 12.048], [1.963, 1.663, 14.31], [9.578, 7.493, 12.324], [5.724, 0.684, 9.557], [9.848, 2.943, 7.98], [9.446, 10.3, 8.218], [9.723, 6.054, 14.644], [4.066, 5.213, 5.801], [1.541, 3.546, 11.529], [5.896, 3.523, 7.834], [5.955, 1.586, 5.908], [10.474, 4.151, 5.691], [6.244, 3.152, 6.288], [1.408, 8.662, 8.041], [2.59, 8.597, 5.8], [10.284, 9.016, 6.078], [8.441, 7.936, 7.578], [3.86, 3.883, 16.686], [9.958, 0.82, 10.449], [6.064, 0.06, 6.522], [7.864, 3.404, 6.101], [1.165, 8.214, 6.508], [2.559, 4.74, 5.354], [1.379, 4.453, 7.857], [7.367, 0.64, 9.716], [5.125, 10.14, 10.692], [1.242, 4.994, 6.305], [0.971, 6.608, 6.337], [2.509, 6.625, 9.374], [9.747, 1.523, 11.896], [8.83, 10.457, 9.697], [0.432, 2.548, 12.154], [7.152, 4.319, 10.16], [9.262, 3.897, 6.766], [3.867, 6.323, 8.594], [2.858, 9.075, 10.217], [5.434, 0.229, 8.022], [4.122, 8.143, 6.207], [0.504, 7.965, 10.328], [6.134, 4.733, 8.895], [9.126, 5.378, 7.407], [7.634, 10.082, 6.365], [3.843, 5.244, 7.4], [8.472, 0.612, 14.776], [5.327, 7.977, 21.49], [5.326, 10.7, 21.296], [7.537, 3.7, 17.424], [8.827, 7.976, 21.488], [7.079, 5.49, 23.251], [8.489, 4.386, 14.327], [6.843, 4.739, 18.884], [8.829, 10.7, 21.297], [0.076, 3.05, 23.301], [8.827, 4.198, 22.878], [8.841, 7.928, 19.092], [5.559, 2.359, 14.999], [3.576, 5.491, 23.251], [8.825, 2.726, 21.488], [9.407, 0.715, 18.733], [3.576, 8.299, 23.303], [7.076, 3.049, 23.307], [6.677, 0.466, 17.371], [0.241, 1.93, 19.556], [1.341, 7.418, 16.992], [8.828, 9.447, 22.88], [0.077, 8.299, 23.303], [0.078, 10.741, 23.254], [9.459, 3.974, 16.968], [1.998, 3.272, 19.371], [3.845, 7.117, 19.662], [-0.17, 9.404, 18.632], [6.936, 7.388, 19.725], [7.817, 9.742, 18.634], [9.542, 8.772, 14.71], [0.076, 5.491, 23.251], [1.827, 4.197, 22.878], [5.278, 8.593, 19.253], [3.743, 4.111, 19.61], [1.626, 10.874, 16.762], [7.077, 10.74, 23.254], [7.303, 2.01, 16.027], [7.259, 5.012, 15.811], [8.828, 5.45, 21.294], [5.348, 3.295, 17.038], [1.828, 10.7, 21.296], [5.327, 5.451, 21.295], [5.327, 2.726, 21.491], [5.282, 10.507, 18.657], [5.327, 4.197, 22.878], [7.076, 6.862, 21.778], [1.296, 4.535, 15.583], [3.942, 3.807, 15.054], [-0.052, 6.994, 19.707], [1.827, 2.725, 21.489], [4.85, 0.867, 16.239], [3.577, 3.05, 23.304], [3.576, 1.61, 21.779], [5.028, 5.435, 19.133], [7.077, 8.299, 23.305], [1.826, 5.451, 21.295], [1.827, 9.447, 22.879], [1.085, 4.734, 18.397], [7.725, 1.877, 18.555], [0.076, 6.861, 21.777], [5.328, 9.447, 22.88], [0.075, 1.611, 21.778], [1.826, 7.977, 21.487], [3.577, 10.741, 23.255], [9.408, 2.653, 14.569], [3.424, 9.087, 18.008], [0.207, 5.613, 16.931], [9.603, 0.748, 16.67], [7.076, 1.611, 21.78], [3.576, 6.862, 21.777], [3.413, 0.635, 17.721], [2.712, 2.84, 17.266], [3.526, 7.437, 16.592], [4.55, 1.613, 13.394], [8.948, 7.171, 17.25], [0.241, 9.207, 16.488], [5.01, 7.866, 15.002], [5.553, 7.469, 17.617], [3.857, 5.399, 17.257], [7.329, 9.719, 15.932], [2.595, 5.002, 13.842], [1.72, 8.228, 19.24], [6.551, 3.72, 13.477], [9.462, 0.447, 13.012], [6.402, 5.84, 12.316], [6.868, 1.05, 13.75], [0.792, 2.348, 15.913], [3.157, 1.518, 19.494], [6.996, 7.486, 15.969], [6.253, 2.126, 12.05]]}, "run_times": ["melt and quench of 2 cells with the learned potential PET-MAD, 64 runs (163 atoms): 2,431 to 6,362 s each on 4 vCPUs (AMD EPYC, Intel Xeon).", "r²SCAN relaxation, 128 runs (163 atoms): 152 to 1,458 s each on 16 vCPUs (AMD EPYC, Intel Xeon).", "HSE06 single point, 4 runs (163 atoms): 861 to 1,273 s each on 16 vCPUs (AMD EPYC, Intel Xeon)."]}